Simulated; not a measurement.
{"formula": "K3Na3NiF8", "space_group": "R-3m", "property": "magnetic ground state among collinear orders", "method": {"name": "r²SCAN+U (U = 2.4 eV on Ni)", "program": "dft", "known_error": "On oxides and halides with a U in our tests, it told rightly whether a magnet has a net moment or is an antiferromagnet in 158 of 184, missed measured ordered moments by 0.3 μB on average, and gave an order to 10 of 11 that really have none. Its competing phases and elements may have used any of our builds. Put on one zero, their energies agreed within 0.13 meV per atom in nine of ten, but about one magnetic run in fifty ended in another state."}, "notes": ["The moments are spins alone, and a site's is that within a sphere whose radius is about 0.4 of its atom's shortest bond.", "A label such as F2 counts that element's sites, in the structure's order.", "In our tests on five chlorides and bromides, the gap in r²SCAN with a U was up to 1.5 eV too narrow. We have tested no fluoride, whose gap may be several eV too narrow."], "caution": "Some of these results are doubtful; see the notes after them.", "structure": {"cell": {"a": 6.708, "c": 17.841}, "sites": [["K", "9d", 0.5, 0, 0.5], ["Na", "9e", 0.5, 0, 0], ["Ni", "3a", 0, 0, 0], ["F", "6c", 0, 0, 0.2627], ["F", "18h", 0.1463, 0.8537, 0.0631]], "relaxed_in": "r²SCAN+U (U = 2.4 eV on Ni)", "starting_structure": "a calculated one from the Alexandria database"}, "values": {"magnetic_order": "ferromagnetic", "kind_of_order_is_decided_in_this_method": false, "net_moment_μB_per_formula_unit": 2.0, "magnetisation_T": 0.1, "site_moments_μB": {"Ni": 1.75, "F2": 0.03}, "list_of_orders": [{"order": "spins opposed in 2/3 of the Ni–Ni pairs at 6.71 Å and 2/3 at 7.10 Å", "energy_meV_per_magnetic_atom": -0.1}, {"order": "spins opposed in 2/3 of the Ni–Ni pairs at 6.71 Å and 1/3 at 7.10 Å", "energy_meV_per_magnetic_atom": -0.1}, {"order": "spins opposed in none of the Ni–Ni pairs at 6.71 Å and all at 7.10 Å", "energy_meV_per_magnetic_atom": 0.0}, {"order": "parallel spins", "energy_meV_per_magnetic_atom": 0}]}, "ground_state": {"method": "r²SCAN+U", "program": "dft", "energy_above_hull_meV_per_atom": 50}, "notes_on_the_results": {"notes": ["By their coarse meshes of k-points, the list's energies can be several meV off.", "The lowest orders that were compared lie within 1 meV per magnetic atom of each other, so in this method the crystal would order only below about 10 K, if at all, unless other pairs of spins couple more strongly.", "The magnetic order is undecided, since the lowest states are too close to rank with confidence. One of them has opposed spins and no net moment, and the values are for another.", "No state is clearly lower than this one, of those found from five collinear starts. The list's distances and energies, per Ni, are from rougher runs with fewer k-points, on the structure relaxed from parallel spins. With the full k-points, and relaxed only where that promised a gain, the best other state lies 0.1 meV per Ni lower. That is so slight that parallel spins are shown by convention. In the rougher runs, an opposed order at 0.0 meV per Ni has a gap in r²SCAN+U that is 0.05 eV wider than parallel spins'. The list leaves out the state without moments, which lies at +3096."]}}